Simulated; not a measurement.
{"property": "adsorption energy", "adsorbate": "HexSH", "adsorbate_name": "hexanethiol", "adsorbate_formula": "C6H14S", "surface": "W(110), with half a layer of O in threefold hollows (2×1)", "series": ["Adsorption of H2S and the thiols, RSH, on W(110), with half a layer of O in threefold hollows (2×1), changing the group R", "Adsorption of HexSH on metals with adsorbed O, changing the metal, with its usual cover of O"], "definition": "The energy of the slab with one adsorbate, less those of the relaxed clean slab and the free adsorbate, so that a negative one means binding. It has no zero-point, thermal or spin–orbit term.", "method": "Plane-wave PAW DFT, with a dipole correction and Gaussian smearing of 0.2 eV, extrapolated to none. r²SCAN+rVV10 relaxed the slabs at a cutoff of 570 eV with a Γ-centred 3×3 mesh. rev-vdW-DF2 and vdW-DF2 each relaxed the lowest structure and its references again, with no search of its own (so a looser form may be lower in it) and with the slab scaled to its own lattice, at 510 eV (570 for vdW-DF2). The free adsorbate is in a box, at Γ with 0.01 eV of smearing, relaxed from a conformer that the learned potential OrbMol chose. The DFT code's cutoffs are the middle of a smooth edge, and its single points have its search for lower electronic states. The slab's runs have no spin.", "slab": "The slab was cut from the bulk crystal, with 4 atomic layers. The lowest 2 are held at the bulk's places. Its cell has 64 W and 8 O, and one adsorbate on one side, which is 0.88 per nm².", "search": "The learned potential PET-MAD with D3 and another learned potential proposed poses from 240 starts and 48 further moves. DFT took a few steps in 12 trials, and went on to relax 5. The search was for the whole molecule, and didn't look for its reactions, whose products may lie much lower. Starts were put in contact, so a barrier may lie between the gas and a structure here.", "known_errors": "This sort of face wasn't checked against measurements. On others r²SCAN+rVV10 mostly bound small adsorbates too strongly, with mean errors of 23% for atoms, radicals and CO on bare metals, 31% for other molecules there and 41% on bare conducting compounds. Against the RPA on its own structures, on Cu, Ru, Mo and TiN, r²SCAN+rVV10 bound molecules more strongly by 0.42 eV on average (44%, in 38 cases), and atoms and radicals by 0.45 eV (12%, in 17). rev-vdW-DF2 did so by 21% and 13%. In 70 random cases, two searches that were at least as thorough as this one differed by over 0.05 eV in five (by up to 1.2 eV, or about 50%), and in a sixth only one of them found a minimum with the molecule whole. So a lower structure is missed in a few per cent or more. In 25 cases, 1.3 to 2 times the area moved the energy by 0.02 eV on average (1%), and 0.19 at most. On ten metallic faces two more held layers moved CO's and O's energies by 0.06 eV on average (2%), and by 0.13 at most.", "adsorption_energy_eV": {"r²SCAN+rVV10": -1.65, "rev-vdW-DF2": -1.42, "vdW-DF2": -0.95}, "agreement": "The 3 functionals agree on the sign. They span 0.70 eV, or 42% of r²SCAN+rVV10's value.", "lower_product_from_another_start": {"about": "So in r²SCAN+rVV10 the whole adsorbate is at best metastable. The barrier to this wasn't calculated and may be high, and other products may lie lower.", "binding": "It is split into C6H13S (bonded to the surface's W) and H (bonded to the surface's W). Within the adsorbate 1 S–H bond opened.", "energy_from_the_same_zero_eV": {"r²SCAN+rVV10": -2.98, "rev-vdW-DF2": -2.66, "vdW-DF2": -1.85}}, "log10_of_the_desorption_rate_per_s": {"about": "Only an estimate, which takes the binding energy for the barrier. Its prefactor of 1e16 per second is assumed, and could be off by two or three powers of ten. Each 0.1 eV of error in the energy is about another, and r²SCAN+rVV10 mostly binds too strongly, so the true rate is probably higher, and may lie outside the range. A reaction may come first.", "150 °C": {"r²SCAN+rVV10": -4, "range_over_the_functionals": [-4, 5]}, "300 °C": {"r²SCAN+rVV10": 1, "range_over_the_functionals": [1, 8]}}, "in_r²SCAN+rVV10": {"geometry": {"about": "A bond here is a distance within 0.4 Å of the sum of two covalent radii, or 0.3 Å with H.", "binding": "Its S is bonded to 2 W of the surface.", "bonds_to_the_surface": {"adsorbate S (which had bonds to 1 C and 1 H) to surface W (which had 1 O among its neighbours)": {"ang": [2.42], "bond_index_ICOBI": [0.45]}, "adsorbate S (which had bonds to 1 C and 1 H) to surface W (which had 2 O among its neighbours)": {"ang": [2.51], "bond_index_ICOBI": [0.37]}}, "height_of_its_lowest_S_over_the_outermost_O_ang": 0.96, "its_most_changed_bonds_free_and_adsorbed_ang": {"S–C": [[1.823, 1.841]], "S–H": [[1.343, 1.356]]}, "angles_free_and_adsorbed_deg": {"at its bonded S": [[96.6], [98.8]]}, "largest_move_in_the_slab_but_for_H_ang": {"O": 0.14}, "shortest_distance_to_its_periodic_images_ang": 4.79}, "parts_of_the_energy_eV": {"straining_the_slab": 0.21, "straining_the_adsorbate": 0.07, "between_its_periodic_images_without_the_slab": 0.0, "joining_the_two_in_those_shapes": -1.93}, "rVV10's_term_within_the_whole_eV": -0.72, "bader_charges_e": {"net_on_the_adsorbate's_atoms": 0.01, "at_its_closest_bonds_before_and_after": {"surface W (which had 1 O among its neighbours)": [0.38, 0.53], "adsorbate S (which had bonds to 1 C and 1 H)": [0.0, -0.16], "surface W (which had 2 O among its neighbours)": [0.64, 0.75]}}, "dipole_of_the_free_adsorbate_debye": 1.62, "work_function_clean_and_covered_eV": [5.13, 3.94], "d_band_centre_of_the_clean_site_from_the_fermi_level_eV": {"W": -0.18}, "other_relaxed_structures": [{"binding": "Its S is bonded to 2 W of the surface.", "closest_bonds": ["adsorbate S (which had bonds to 1 C and 1 H) to surface W (which had 1 O among its neighbours), 2.43 Å", "adsorbate S (which had bonds to 1 C and 1 H) to surface W (which had 2 O among its neighbours), 2.51 Å"], "energy_from_the_same_zero_eV": -1.62}], "structure": {"about": "In Å, from the slab's nearest atom, with z along the outward normal.", "cell_ang": [[10.951, 0.0, 0.0], [-3.65, 10.325, 0.0], [0.0, 0.0, 32.0]], "adsorbate": ["C -5.42 -4.54 3.71", "C -5.19 -3.04 3.77", "C -3.75 -2.68 4.14", "C -3.52 -1.18 4.25", "C -2.07 -0.82 4.59", "C -1.08 -1.08 3.48", "S -1.22 0.12 2.09", "H -6.44 -4.78 3.40", "H -5.24 -5.00 4.68", "H -4.74 -5.01 3.00", "H -5.88 -2.58 4.48", "H -5.43 -2.59 2.80", "H -3.50 -3.16 5.10", "H -3.09 -3.12 3.39", "H -4.17 -0.77 5.03", "H -3.82 -0.69 3.32", "H -1.75 -1.40 5.46", "H -2.00 0.23 4.89", "H -0.04 -1.01 3.80", "H -1.22 -2.05 3.00", "H -1.22 1.27 2.81"], "nearest_atoms_of_the_slab": ["W 0.00 0.00 0.00", "W -2.66 -0.07 0.04", "O -3.19 -1.82 1.12", "O -7.72 -4.33 1.12", "O -4.13 0.86 1.13", "O -2.24 -4.33 1.12", "O 1.54 0.87 1.15", "W -4.60 -2.57 -0.11", "O -6.78 -6.91 1.12", "W -1.75 -2.69 -0.04", "W -0.93 2.63 -0.10", "W -3.68 -5.15 -0.08", "W -7.22 -2.68 -0.03", "W -6.31 -5.26 -0.03", "O 2.34 -1.75 1.13", "W 0.89 -2.56 -0.07", "W -5.50 0.02 -0.09", "W -3.57 2.50 -0.03"]}}, "as_the_other_functionals_relaxed_it": {"rev-vdW-DF2": {"lattice_longer_by_percent": 0.3, "bond_from_its_S_to_W_ang": 2.44}, "vdW-DF2": {"lattice_longer_by_percent": 2.7, "binding": "Its S is bonded to 1 W of the surface.", "bond_from_its_S_to_W_ang": 2.73}}, "orbital_levels_from_the_vacuum_eV": {"about": "An empty level within 1.2 eV of the vacuum is left out.", "r²SCAN+rVV10": {"free_adsorbate": {"highest_filled": -5.74}}}, "runs_below": "They are those on the slab with its adsorbate, and any that ran out of memory. The references' had like inputs, and are left out with their warnings. The first steps were stopped after six on purpose, which the DFT code can call a failure.", "run_times": ["run in the DFT code that needed more memory, 14 runs: 40 to 1,258 s each on 8 vCPUs (AMD EPYC, Intel Xeon).", "relaxations with a learned potential, and not DFT (93 atoms): 30 s on one shared H100.", "search for poses with the learned potential PET-MAD-S 1.6.0 and D3 (93 atoms): 1,117 s on 16 vCPUs (AMD EPYC).", "r²SCAN+rVV10 first steps from several poses in the DFT code, 4 runs (93 atoms): 773 to 2,772 s each on 16 vCPUs (AMD EPYC, Intel Xeon).", "r²SCAN+rVV10 relaxation, 5 runs (93 atoms): 113 to 5,807 s each on 16 vCPUs (AMD EPYC, Intel Xeon).", "r²SCAN+rVV10 single point, 5 runs (93 atoms): 236 to 670 s each on 16 vCPUs (AMD EPYC, Intel Xeon).", "rev-vdW-DF2 relaxation, 2 runs (93 atoms): 1,228 to 1,415 s each on 8 vCPUs (AMD EPYC).", "rev-vdW-DF2 single point, 2 runs (93 atoms): 137 to 231 s each on 16 vCPUs (Intel Xeon).", "vdW-DF2 relaxation, 2 runs (93 atoms): 784 to 923 s each on 16 vCPUs (AMD EPYC, Intel Xeon).", "vdW-DF2 single point, 2 runs (93 atoms): 144 to 305 s each on 16 vCPUs (Intel Xeon)."]}